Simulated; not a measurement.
{"formula": "K3Cu3Th2S7", "space_group": "Cmcm", "property": "relaxed structure and ground state", "method": {"name": "revPBE", "program": "dft", "in_general": "The crystal is relaxed with density functional theory in a plane-wave PAW code, using revPBE, a GGA functional, with spin. DFT starts from a learned potential's guess (PET-MAD or PET-OMat) where that lies near the starting structure, and from the starting structure too where the guess goes far. A few collinear magnetic orders are tried wherever a moment survives, and the relaxation keeps the starting symmetry unless such an order lowers it. All this is at 0 K, for perfectly ordered crystals, without zero-point energy, spin–orbit coupling, a Hubbard U or long-range dispersion forces.", "caveats": ["Its structure was published in Pbcn, which lies within 0.1 Å of Cmcm, the group used here."]}, "notes": ["Thorium has no stable isotope, so this crystal is radioactive."], "structure": {"cell": {"a": 4.112, "b": 14.788, "c": 24.91}, "sites": [["K", "4c", 0, 0.0694, 0.25], ["K", "8f", 0, 0.4501, 0.5643], ["Cu", "4c", 0, 0.3399, 0.25], ["Cu", "8f", 0, 0.2632, 0.0377], ["Th", "8f", 0, 0.191, 0.6418], ["S", "4c", 0, 0.7509, 0.25], ["S", "8f", 0, 0.1453, 0.5325], ["S", "8f", 0, 0.1862, 0.1208], ["S", "8f", 0, 0.4291, 0.1718]], "relaxed_in": "revPBE", "starting_structure": "a calculated one from the Materials Project", "before_relaxation": {"space_group": "Cmcm", "cell": {"a": 4.068, "b": 14.262, "c": 24.76}, "sites": [["K", "4c", 0, 0.0692, 0.25], ["K", "8f", 0, 0.4539, 0.5622], ["Cu", "4c", 0, 0.3406, 0.25], ["Cu", "8f", 0, 0.2633, 0.0376], ["Th", "8f", 0, 0.1908, 0.6419], ["S", "4c", 0, 0.7488, 0.25], ["S", "8f", 0, 0.1426, 0.5326], ["S", "8f", 0, 0.1825, 0.12], ["S", "8f", 0, 0.4334, 0.1726]]}}, "values": {"volume_Å3_per_atom": 25.25, "density_g_per_cm3": 4.37, "formation_energy_eV_per_atom": -1.293, "band_gap_eV": 1.49, "least_direct_gap_eV": 1.49, "magnetic_order": "none"}, "measured": ["Measured at an unlisted temperature, in space group Pbcn: a = 4.051 Å, b = 14.023 Å and c = 24.633 Å (Selby et al., Inorganic Chemistry, 2005; COD 4309517). The relaxed volume is 8.2% larger. The relaxed crystal is more symmetric than the measured one: its cell's shape differs by strains of up to 2.7%, and its atoms are displaced by up to 0.10 Å. The measured crystal has twice as many atoms in its primitive cell."], "notes_on_the_results": {"notes": ["Relaxed K₃Cu₃Th₂S₇: space group Cmcm, 30 atoms in the primitive cell, 25.25 Å³ per atom, 4.37 g/cm³", "Neighbours: K1 has 8 S (2 at 3.38, 4 at 3.51 and 2 at 3.65 Å). K2 has 7 S at 3.20 to 3.63 Å and 1 K at 3.53 Å. Cu1 has 4 S (2 at 2.35 and 2 at 2.44 Å) and 4 Th at 3.42 Å [CuS₄ tetrahedron, angles 108 to 115°]. Cu2 has 4 S (1 at 2.36, 2 at 2.46 and 1 at 2.47 Å), 2 Cu at 2.81 Å and 2 Th at 3.38 Å [CuS₄ tetrahedron, angles 106 to 113°]. Th has 6 S at 2.79 to 2.83 Å and 4 Cu (2 at 3.38 and 2 at 3.42 Å) [ThS₆ octahedron, angles 86 to 96°]. S1 has 2 Cu at 2.44 Å (115° apart), 2 Th at 2.83 Å and 2 K at 3.38 Å. S2 has 3 Cu (2 at 2.46 and 1 at 2.47 Å), 1 Th at 2.81 Å and 4 K (2 at 3.47 and 2 at 3.63 Å). S3 has 1 Cu at 2.36 Å, 2 Th at 2.79 Å and 3 K (2 at 3.20 and 1 at 3.65 Å). S4 has 1 Cu at 2.35 Å, 2 Th at 2.82 Å and 3 K (1 at 3.22 and 2 at 3.51 Å). The shortest K–Cu distance is 3.75 Å.", "Formation energy: −1.293 eV per atom, from bcc K (space group Im-3m), fcc Cu (space group Fm-3m), fcc Th (space group Fm-3m) and orthorhombic S₈ (space group Fddd).", "Magnetism: no moments survive from a start with parallel spins.", "Band gap (revPBE): 1.49 eV, direct, at the zone-boundary point k = (0, 1, 0). Here k is in the reciprocal axes of the conventional cell."]}, "run_times": {"this_calculation": ["The learned potential PET-MAD, first guess at the structure, which DFT may not use (30 atoms): 20 s on 4 vCPUs (AMD EPYC).", "revPBE single point, 2 runs (30 atoms): 25 s (54 k-points) and 28 s (20 k-points, spin-polarised) on 4 vCPUs (AMD EPYC).", "revPBE relaxation (30 atoms, 20 k-points, 6 steps): 48 s on 16 vCPUs (Intel Xeon).", "revPBE single point with band energies (30 atoms, 20 k-points, bands at 44 k-points): 26 s on 16 vCPUs (AMD EPYC).", "revPBE single point with band energies, 2 runs (30 atoms, 20 k-points): 18 s (bands at 7 k-points) and 19 s (bands at 9 k-points) on 4 vCPUs (AMD EPYC).", "Together these used 27 vCPU-minutes."]}}